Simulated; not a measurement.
{"formula": "Y3Co3Al", "space_group": "Cmcm", "property": "surface energy and work function", "of": {"face": "(1 0 0)", "termination": "Y3Co3Al, with Y3Co3Al at 2.12 Å beneath it as cut"}, "method": {"name": "r²SCAN on a slab", "program": "dft", "known_error": "In our r²SCAN tests on four faces of Fe and Ni, work functions were 0.25 to 1.0 eV too low, and Fe's mean surface energy matched measurement; other magnets' are untested."}, "notes": ["The slab was started in the crystal's magnetic order, and no other was tried at the face.", "The surface stress is rough: in our test on one face of a metal, it went from 0.8 to 1.9 N/m with the mesh and the thickness.", "The moments are sizes, for each element's outermost atoms, however deep those lie. Each is within a sphere whose radius is about 0.4 of its atom's shortest bond, so a change in that bond at the face changes the value by that alone.", "The cut breaks 21.7 Y–Co (2.81 to 3.07 Å), 9.3 Y–Y (3.46 to 3.53 Å), 6.2 Co–Al (2.48 Å) and 6.2 Y–Al (3.39 Å) bonds per nm², for the two new faces together.", "The slab is bare and stoichiometric. A learned potential (PET-OMat) chose its cut and starting positions, from which r²SCAN relaxed it. A reconstruction may have been missed, and no other thickness was tried.", "The remaining notes are on the crystal's structure and ground state.", "r²SCAN puts the magnetic metals Cr, Fe and Co too low in energy beside many of their compounds, so one that has been made can seem unstable, most of all where that element is among its competing phases.", "r²SCAN can give a metal moments that are too large, or that the real one lacks, and can choose the wrong order."], "structure": {"cell": {"a": 4.238, "b": 10.191, "c": 12.651}, "sites": [["Y", "4c", 0, -0.012, 0.25], ["Y", "8f", 0, 0.2765, 0.1062], ["Co", "4c", 0, 0.6689, 0.25], ["Co", "8f", 0, 0.4325, 0.5864], ["Al", "4a", 0, 0, 0]], "relaxed_in": "r²SCAN", "starting_structure": "a calculated one from the Alexandria database", "slab": {"atoms": 84, "thickness_A": 12.7, "surface_cell": {"a": 10.19, "b": 12.65, "gamma": 90.0}}}, "values": {"surface_energy_J_per_m2": 1.46, "work_function_eV": 3.65, "tensile_surface_stress_averaged_over_directions_N_per_m": 1.1, "outer_atoms_move_out_from_slab_middle_A": {"Y": 0.03, "Co": {"least": -0.29, "greatest": -0.16}, "Al": -0.01}, "moment_within_spheres_of_topmost_atoms_μB": {"Co": 1.48}, "their_moment_within_spheres_in_the_crystal_μB": {"Co": 1.37}}, "ground_state": {"method": "r²SCAN", "program": "dft", "energy_above_hull_meV_per_atom": 7, "magnetic_order": "ferromagnetic"}, "run_times": {"this_property": ["The learned potential PET-OMat, first guess at the structure, which DFT may not use (14 atoms): 8 s on 4 vCPUs (AMD EPYC).", "The learned potential PET-OMat, screening and relaxations of candidate slabs, 3 runs (at most 96 atoms): from 32 s (1 face) to 4.2 min (14 faces) on 16 vCPUs (AMD EPYC), summing to 5.5 min.", "r²SCAN relaxation in a fixed cell, 3 runs (spin-polarised, cell with vacuum): from 40 s (14 atoms, 81 k-points, 5 steps) to 9.2 min (84 atoms, 12 k-points, 6 steps) on 16 vCPUs, summing to 14 min.", "r²SCAN single point, 6 runs (spin-polarised): from 34 s (14 atoms, 845 k-points) to 9.0 min (14 atoms, 930 k-points) on 16 vCPUs, summing to 22 min.", "Together these used 11 vCPU-hours.", "These runs were for 3 cuts of its faces together."]}}